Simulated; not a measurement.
{"material": "amorphous Al₀.₆Hf₀.₄O₁.₂₄N₀.₃₁ on GaN", "family": "amorphous insulators on GaN and silicon carbide", "design": {"channel": "GaN", "host": "Al", "guest": "Hf", "share": 0.4, "nitrogen": 0.2}, "what": "one cell of amorphous Al₀.₆Hf₀.₄O₁.₂₄N₀.₃₁", "formula": "Al27Hf18N13O57", "method": "Quenched from the melt with the learned potential PET-MAD, which also gave the vibrations, and relaxed with its cell in r²SCAN (our DFT code). The gap with vibrations is from one snapshot, so its difference from the gap at rest is noisy. A gap is at Γ. It passes over one filled level for every 20 anions, and up to as many empty ones that are spread over fewer than ten atoms. The optical permittivity is from r²SCAN in VASP.", "check_against_measurements": {"summary": "Barriers for holes were compared with 18 photoemission values from three groups, mostly of simple oxides on GaN. A change of insulator within one group's values was 0.63 eV off, against 1.03 eV for predicting no change, but among the metal oxides alone it was hardly better than predicting no change. Barriers for electrons failed the same check (1.6 eV off, no better than no change), and oxynitrides, the interface's own dipole and the other properties are unchecked.", "properties": {"barrier for holes": {"bar": "missed, with an error in a change of 0.63 eV, where 0.5 was allowed and predicting no change gives 1.03", "least_change_taken_as_resolved": "0.65 eV"}}, "failed": {"barrier for electrons": "an error in a change of 1.63 eV, against a bar of 0.50 and 1.60 for predicting no change"}}, "known_limit": "Against 12 measured cases on GaN and SiC, ten of this method's conduction edges were within about 0.8 eV, as often high as low. MgO's was about 3 eV too low, and that of an oxide of Al and Ti 1.5 eV too high. So a change in the barrier for electrons between insulators was no better than predicting none.", "caveats": ["By our own rule, a cell is partly crystallised if its cations' strongest Bragg peak is over half a perfect crystal's. Glassy ones have 0.15 to 0.4 of it, and some lie between.", "The hybrid's gaps of these glasses can miss those of real films by about 2 eV either way. Silica's is 9.9 eV against a measured 8.9 (Afanas'ev and Stesmans, 2000), and MgO's barriers on GaN are 2.3 eV for holes and 0.1 for electrons, against a measured 1.2 and 2.8 (Supardan and colleagues, 2019)."], "quench_ps": 13.8, "partly_crystallised": false, "density_g_cm3": 6.245, "optical_permittivity_zz": 3.851, "gap_ev": {"r2scan": 4.202, "hse06": 5.12, "dielectric_dependent_pbe0": 5.945, "dielectric_dependent_pbe0_with_vibrations": 5.502}, "cations": {"Al": {"anions_around": 4.556, "median_bond_angstrom": 1.832}, "Hf": {"anions_around": 6.5, "median_bond_angstrom": 2.121}}, "largest_force_left_ev_angstrom": 0.031, "structure_from_learned_potential": {"lattice_angstrom": [[11.116, 0.0, 0.0], [0.0, 11.116, 0.0], [0.0, 0.0, 11.116]], "sites_fractional": [["N", 0.2561, 0.0732, 0.4845], ["O", 0.6774, 0.282, 0.7276], ["O", 0.8187, 0.1666, 0.8607], ["O", 0.6201, 0.7933, 0.2443], ["Al", 0.3586, 0.2156, 0.8395], ["Al", 0.4117, 0.6919, 0.7244], ["Al", 0.9884, 0.8149, 0.5792], ["Al", 0.4944, 0.1004, 0.6144], ["O", 0.112, 0.2611, 0.4552], ["O", 0.3862, 0.849, 0.6737], ["O", 0.0876, 0.7223, 0.9102], ["Al", 0.5232, 0.395, 0.971], ["Hf", 0.4114, 0.9432, 0.8444], ["O", 0.7163, 0.677, 0.5099], ["Al", 0.8493, 0.008, 0.5142], ["Hf", 0.717, 0.8813, 0.1005], ["Al", 0.9642, 0.7048, 0.016], ["O", 0.0332, 0.7683, 0.1444], ["O", 0.8318, 0.8702, 0.6212], ["Al", 0.0039, 0.0593, 0.6768], ["O", 0.6946, 0.2211, 0.352], ["Al", 0.9637, 0.2731, 0.1809], ["O", 0.6297, 0.7376, 0.0201], ["Al", 0.3601, 0.2829, 0.1781], ["O", 0.4502, 0.11, 0.9336], ["O", 0.2213, 0.2162, 0.9238], ["Al", 0.3869, 0.8058, 0.3513], ["Hf", 0.6255, 0.1664, 0.8732], ["O", 0.6795, 0.4087, 0.5065], ["O", 0.9794, 0.9652, 0.8067], ["N", 0.8473, 0.8016, 0.9538], ["O", 0.6995, 0.4291, 0.2103], ["O", 0.9214, 0.3723, 0.8121], ["Al", 0.6533, 0.2794, 0.1873], ["O", 0.1077, 0.4741, 0.9303], ["O", 0.3569, 0.1091, 0.7108], ["N", 0.8779, 0.5543, 0.0304], ["O", 0.0971, 0.4667, 0.6933], ["O", 0.2947, 0.1424, 0.1326], ["Al", 0.148, 0.1596, 0.063], ["Hf", 0.4552, 0.0505, 0.1529], ["Hf", 0.264, 0.2357, 0.5651], ["O", 0.5771, 0.0398, 0.7396], ["Hf", 0.9245, 0.495, 0.6576], ["N", 0.8645, 0.9741, 0.1671], ["O", 0.6249, 0.2796, 0.024], ["O", 0.2764, 0.6069, 0.7649], ["N", 0.7052, 0.008, 0.9621], ["Hf", 0.1107, 0.3169, 0.8192], ["O", 0.0767, 0.1711, 0.2189], ["Hf", 0.8258, 0.336, 0.4264], ["Al", 0.1956, 0.6032, 0.905], ["Hf", 0.8824, 0.1011, 0.0174], ["O", 0.9076, 0.5107, 0.4737], ["O", 0.5457, 0.0522, 0.4709], ["O", 0.4442, 0.91, 0.0351], ["O", 0.297, 0.6142, 0.0244], ["O", 0.3974, 0.3916, 0.0669], ["Hf", 0.0942, 0.0882, 0.3902], ["Al", 0.5384, 0.1998, 0.4006], ["O", 0.9735, 0.7487, 0.4229], ["Hf", 0.4492, 0.7301, 0.0465], ["O", 0.1634, 0.5861, 0.2849], ["Al", 0.1047, 0.8631, 0.832], ["O", 0.8975, 0.1375, 0.3969], ["O", 0.787, 0.6282, 0.2736], ["N", 0.2509, 0.7924, 0.4423], ["O", 0.4855, 0.314, 0.8344], ["Hf", 0.7906, 0.9157, 0.8212], ["O", 0.5956, 0.5199, 0.9176], ["N", 0.0235, 0.9769, 0.532], ["O", 0.512, 0.8032, 0.4535], ["Al", 0.8313, 0.2471, 0.7226], ["Al", 0.5924, 0.9209, 0.365], ["O", 0.5187, 0.5795, 0.365], ["O", 0.8128, 0.2022, 0.1619], ["Al", 0.9569, 0.4245, 0.966], ["O", 0.0957, 0.184, 0.6978], ["N", 0.264, 0.3795, 0.2603], ["O", 0.5077, 0.5845, 0.1415], ["O", 0.0589, 0.0256, 0.0303], ["Al", 0.6176, 0.6256, 0.2519], ["Al", 0.0184, 0.9282, 0.1516], ["Hf", 0.1244, 0.7569, 0.3178], ["Al", 0.254, 0.4878, 0.6602], ["Al", 0.7734, 0.713, 0.6536], ["Al", 0.5519, 0.6519, 0.4984], ["O", 0.8501, 0.1004, 0.6489], ["O", 0.2495, 0.4351, 0.5134], ["N", 0.4635, 0.2594, 0.5456], ["Hf", 0.7261, 0.6344, 0.9068], ["Al", 0.784, 0.0753, 0.2844], ["O", 0.441, 0.7562, 0.8667], ["N", 0.4981, 0.2212, 0.2394], ["Al", 0.8467, 0.6478, 0.4189], ["N", 0.0005, 0.2687, 0.0168], ["N", 0.4852, 0.5758, 0.6326], ["O", 0.1134, 0.9396, 0.2764], ["O", 0.7488, 0.9613, 0.4019], ["O", 0.4303, 0.9478, 0.2926], ["Al", 0.8385, 0.5012, 0.1897], ["Hf", 0.2456, 0.91, 0.5736], ["O", 0.6873, 0.7718, 0.7749], ["O", 0.9345, 0.6776, 0.6418], ["O", 0.3404, 0.7324, 0.2175], ["Hf", 0.133, 0.4224, 0.3657], ["O", 0.1199, 0.821, 0.678], ["O", 0.2397, 0.9341, 0.8645], ["Hf", 0.5618, 0.3954, 0.6341], ["Hf", 0.3334, 0.5393, 0.1913], ["O", 0.7729, 0.5636, 0.7384], ["O", 0.2793, 0.3396, 0.7347], ["O", 0.6354, 0.0208, 0.2118], ["O", 0.8894, 0.322, 0.5937], ["N", 0.9461, 0.4013, 0.2758]]}, "structure_after_r2scan": {"lattice_angstrom": [[10.891, -0.095, 0.147], [-0.095, 10.984, 0.234], [0.147, 0.234, 11.2]], "sites_fractional": [["N", 0.2558, 0.0736, 0.4805], ["O", 0.6858, 0.2881, 0.7364], ["O", 0.8275, 0.1518, 0.8568], ["O", 0.586, 0.7898, 0.2564], ["Al", 0.3578, 0.2141, 0.8416], ["Al", 0.4286, 0.6951, 0.7327], ["Al", 0.0461, 0.8114, 0.5463], ["Al", 0.5014, 0.1056, 0.6287], ["O", 0.1017, 0.256, 0.4555], ["O", 0.4137, 0.8547, 0.6826], ["O", 0.078, 0.721, 0.8842], ["Al", 0.5108, 0.3996, 0.9705], ["Hf", 0.4191, 0.9419, 0.8504], ["O", 0.7292, 0.6801, 0.5176], ["Al", 0.8369, 0.0042, 0.5224], ["Hf", 0.7053, 0.8785, 0.1092], ["Al", 0.964, 0.7152, 0.0063], ["O", 0.0396, 0.7725, 0.1286], ["O", 0.7931, 0.8906, 0.6368], ["Al", 0.0104, 0.0542, 0.6614], ["O", 0.6799, 0.2331, 0.36], ["Al", 0.9543, 0.2743, 0.1869], ["O", 0.644, 0.6969, 0.073], ["Al", 0.3454, 0.273, 0.1794], ["O", 0.4476, 0.1087, 0.9392], ["O", 0.215, 0.2135, 0.9218], ["Al", 0.4235, 0.7511, 0.3362], ["Hf", 0.6259, 0.1714, 0.885], ["O", 0.6837, 0.422, 0.512], ["O", 0.9874, 0.9521, 0.7878], ["N", 0.8344, 0.8095, 0.961], ["O", 0.6841, 0.4486, 0.2061], ["O", 0.9264, 0.3746, 0.8102], ["Al", 0.6431, 0.2887, 0.1925], ["O", 0.1135, 0.4704, 0.9255], ["O", 0.3625, 0.1066, 0.7209], ["N", 0.8807, 0.5569, 0.028], ["O", 0.1102, 0.4798, 0.6878], ["O", 0.284, 0.1302, 0.1346], ["Al", 0.1378, 0.1601, 0.0628], ["Hf", 0.4427, 0.0356, 0.1669], ["Hf", 0.2549, 0.2331, 0.5656], ["O", 0.5903, 0.0457, 0.7496], ["Hf", 0.9363, 0.5087, 0.654], ["N", 0.8536, 0.9703, 0.1778], ["O", 0.6214, 0.2925, 0.0276], ["O", 0.2836, 0.6164, 0.7563], ["N", 0.6973, 0.0146, 0.978], ["Hf", 0.1146, 0.3208, 0.8124], ["O", 0.0629, 0.1652, 0.2165], ["Hf", 0.8265, 0.3331, 0.4333], ["Al", 0.1912, 0.6074, 0.8869], ["Hf", 0.8733, 0.1054, 0.0277], ["O", 0.9292, 0.519, 0.4707], ["O", 0.5213, 0.044, 0.4834], ["O", 0.4669, 0.8984, 0.048], ["O", 0.2904, 0.6203, 0.0046], ["O", 0.3729, 0.3779, 0.055], ["Hf", 0.0931, 0.0829, 0.3866], ["Al", 0.5229, 0.1986, 0.4048], ["O", 0.9952, 0.7498, 0.4043], ["Hf", 0.4543, 0.7134, 0.0472], ["O", 0.1412, 0.5775, 0.2629], ["Al", 0.1216, 0.8613, 0.8023], ["O", 0.8859, 0.1461, 0.395], ["O", 0.7878, 0.6352, 0.2773], ["N", 0.2631, 0.7611, 0.4359], ["O", 0.4864, 0.3183, 0.8356], ["Hf", 0.7879, 0.9309, 0.8199], ["O", 0.5703, 0.5403, 0.9233], ["N", 0.005, 0.9731, 0.519], ["O", 0.5068, 0.803, 0.4743], ["Al", 0.8409, 0.2485, 0.7236], ["Al", 0.5815, 0.9227, 0.375], ["O", 0.5128, 0.6024, 0.3702], ["O", 0.797, 0.2053, 0.1688], ["Al", 0.9569, 0.4268, 0.963], ["O", 0.1023, 0.1832, 0.6931], ["N", 0.241, 0.3665, 0.257], ["O", 0.4761, 0.5588, 0.1577], ["O", 0.0462, 0.0287, 0.0285], ["Al", 0.6143, 0.6076, 0.2378], ["Al", 0.0119, 0.9267, 0.1535], ["Hf", 0.154, 0.7564, 0.2941], ["Al", 0.2783, 0.4975, 0.6489], ["Al", 0.7837, 0.7297, 0.6588], ["Al", 0.5659, 0.6494, 0.5064], ["O", 0.8564, 0.1095, 0.6441], ["O", 0.2528, 0.4318, 0.5087], ["N", 0.4679, 0.2603, 0.5515], ["Hf", 0.7268, 0.6379, 0.9146], ["Al", 0.7753, 0.0762, 0.2903], ["O", 0.4588, 0.756, 0.8731], ["N", 0.4854, 0.2163, 0.2427], ["Al", 0.8595, 0.6559, 0.4156], ["N", 0.9911, 0.2727, 0.0231], ["N", 0.4823, 0.5696, 0.6358], ["O", 0.1177, 0.9395, 0.2691], ["O", 0.7364, 0.9627, 0.4106], ["O", 0.4115, 0.9316, 0.313], ["Al", 0.8381, 0.5112, 0.1907], ["Hf", 0.3285, 0.9011, 0.5259], ["O", 0.6867, 0.7702, 0.7883], ["O", 0.9494, 0.7029, 0.6302], ["O", 0.3307, 0.7237, 0.205], ["Hf", 0.1225, 0.4256, 0.3751], ["O", 0.1671, 0.848, 0.6482], ["O", 0.2469, 0.9181, 0.8764], ["Hf", 0.5636, 0.3923, 0.6407], ["Hf", 0.2955, 0.5237, 0.1632], ["O", 0.7928, 0.5762, 0.7496], ["O", 0.2865, 0.3427, 0.7302], ["O", 0.6226, 0.0191, 0.2285], ["O", 0.897, 0.3349, 0.5972], ["N", 0.9322, 0.4006, 0.279]]}, "run_times": ["r²SCAN and HSE06 on the channel's crystal in our DFT code (4 atoms): 11 s on 16 vCPUs (Intel Xeon).", "melt, quench and vibrations of the glass with PET-MAD, 6 runs (115 atoms): 997 to 3,422 s each on 4 vCPUs (AMD EPYC, Intel Xeon).", "r²SCAN relaxation of the glass in our DFT code, 6 runs (115 atoms): 173 to 514 s each on 16 vCPUs (AMD EPYC, Intel Xeon).", "levels of the glass in our DFT code, once with HSE06 and twice with dielectric-dependent PBE0, 6 runs (115 atoms): 279 to 672 s each on 16 vCPUs (AMD EPYC, Intel Xeon).", "melt and quench of the insulator on the channel with PET-MAD, 10 runs (296 atoms): 812 to 3,243 s each on 16 vCPUs (AMD EPYC, Intel Xeon).", "r²SCAN relaxation of the stack in our DFT code, 10 runs (386 atoms): 370 to 688 s each on 16 vCPUs (AMD EPYC, Intel Xeon)."]}